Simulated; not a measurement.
{"formula": "LaAuZn", "space_group": "P6_3/mmc", "property": "relaxed structure and formation energy", "method": {"name": "r²SCAN", "program": "our DFT code", "known_error": "On alloys and other crystals with few anions or none in our tests, it missed measured formation enthalpies by 0.05 eV per atom and volumes by 1.5% on average. Its competing phases and elements may have used any of our builds. Put on one zero, their energies agreed within 0.13 meV per atom in nine of ten, but about one magnetic run in fifty ended in another state."}, "notes": ["A learned potential took the relaxation's first steps, and DFT finished it. No distortion of lower symmetry was looked for, except any that an order of spins or orbitals brings, so the crystal may be unstable against one.", "The values with spin–orbit coupling rest on a further run, with no atom moved. All the others leave it out. In our tests on six compounds, our DFT code and VASP differed by 0.01 eV per atom on average in the coupling's effect on the formation energy.", "The hull is built from a list of measured and predicted phases of these elements, in the same method. Most of those were relaxed by a learned potential and then loosely by DFT, which in a few left the potential's cell as it was.", "In our tests the cohesive energies of 22 transition metals missed by 0.4 eV per atom on average, and a compound carries its elements' errors in proportion.", "The states at the Fermi level are averaged over about 0.1 eV.", "The formation energy is relative to double hcp La, fcc Au and hcp Zn."], "values": {"formation_energy_eV_per_atom": -0.723, "energy_above_hull_meV_per_atom": 0, "cohesive_energy_eV_per_atom": 3.67, "band_gap_eV": 0.0, "states_at_fermi_level_per_eV_per_atom": 0.63, "unenhanced_sommerfeld_coefficient_mJ_per_K2_per_mol_of_atoms": 1.48, "density_g_per_cm3": 9.55, "volume_Å3_per_atom": 23.25, "magnetic_order": "none", "formation_energy_with_spin_orbit_eV_per_atom": -0.75, "band_gap_with_spin_orbit_eV": 0.0, "states_at_fermi_level_with_spin_orbit_per_eV_per_atom": 0.57, "dimensions_of_bonding": 3, "is_polar": false, "nearest_neighbours_Å": {"Au–Zn": 2.67, "La–Zn": 3.27}, "neighbours": {"La": "6 Zn at 3.27 Å, 6 Au at 3.27 Å and 2 La at 3.77 Å", "Au": "3 Zn at 2.67 Å and 6 La at 3.27 Å", "Zn": "3 Au at 2.67 Å and 6 La at 3.27 Å"}, "lowest_mixture_of_other_formulas": [{"formula": "La3Au4Zn2", "space_group": "C2/m", "share_of_atoms": 0.5, "formation_energy_eV_per_atom": -0.798, "structure_is_from": "OQMD"}, {"formula": "LaZn4", "space_group": "Cmcm", "share_of_atoms": 0.278, "formation_energy_eV_per_atom": -0.372, "structure_is_from": "the Materials Project"}, {"formula": "LaAu", "space_group": "Cmcm", "share_of_atoms": 0.222, "formation_energy_eV_per_atom": -0.9, "structure_is_from": "the Materials Project"}], "energy_above_that_mixture_meV_per_atom": -21}, "structure": {"cell": {"a": 4.625, "c": 7.532}, "sites": [["La", "2a", 0, 0, 0], ["Au", "2c", "1/3", "2/3", 0.25], ["Zn", "2d", "1/3", "2/3", 0.75]], "relaxed_in": "r²SCAN", "before_relaxation": {"source": "a calculated one from the Alexandria database", "space_group": "P6_3/mmc", "cell": {"a": 4.683, "c": 7.415}, "sites": [["La", "2a", 0, 0, 0], ["Au", "2c", "1/3", "2/3", 0.25], ["Zn", "2d", "1/3", "2/3", 0.75]]}}, "notes_on_the_results": {"notes": ["Another structure of this formula, one built by analogy with a form of CeAuZn, in space group Pnma, lies 2 meV per atom below the crystal, which counts as a tie, and its volume is about 2% smaller.", "No lower state came from starting with parallel or opposed spins."]}, "run_times": {"relaxation_and_ground_state": ["The learned potential PET-MAD, first guess at the structure, which DFT may not use (6 atoms): 18 s on 4 vCPUs (AMD EPYC).", "Our DFT code, r²SCAN single point, 9 runs: from 8 s (6 atoms, 320 k-points, light settings) to 43 s (12 atoms, 192 k-points, spin-polarised, light settings) on 4 vCPUs (Intel Xeon), summing to 2.6 min.", "Our DFT code, r²SCAN single point, 2 runs (12 atoms, 160 k-points, spin-polarised, light settings): 17 to 19 s each on 16 vCPUs (Intel Xeon).", "Our DFT code, r²SCAN relaxation (6 atoms, 320 k-points, 4 steps): 7 s on 4 vCPUs (AMD EPYC).", "Our DFT code, r²SCAN relaxation (6 atoms, 847 k-points, 5 steps): 10 s on 16 vCPUs (Intel Xeon).", "Our DFT code, r²SCAN single point with band energies (6 atoms, 486 k-points, bands at 138 k-points): 19 s on 4 vCPUs (Intel Xeon).", "Our DFT code, r²SCAN single point with density of states (6 atoms, 196 k-points, 1,568-point k-mesh for the density of states): 13 s on 4 vCPUs (Intel Xeon).", "Our DFT code, r²SCAN+SOC single point with density of states (6 atoms, 196 k-points, 1,568-point k-mesh for the density of states): 15 s on 16 vCPUs (Intel Xeon).", "Together these used 31 vCPU-minutes."]}}